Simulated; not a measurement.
{"property": "segregation of a dopant, solute or vacancy to a planar fault", "host": "Al", "host_structure": "fcc", "fault": "coherent twin boundary on (1 1 1)", "guest": "Nb on a site of Al", "series": ["Guests on sites of Al at the coherent twin boundary on (1 1 1) in fcc Al"], "definition": "A segregation energy is that of the cell with the guest at a site, less that with it at the reference, 9.2 Å from the fault's middle. A negative one means that the fault binds the guest.", "method": "r²SCAN in VASP 6.6.1, with plane waves and PAW, in a fixed periodic cell of 192 sites, in which the faults lie 18 Å apart and the guest 9.8 Å from its images. The learned potential PET-MAD, which knows no charge, relaxed 15 starts, with the guest or its neighbours pushed off each site. r²SCAN relaxed every atom, from each ideal site, with no shake to break a start's symmetry. It took the PAW files Al and Nb_sv, and our own optimiser moved the atoms. Any Bader charges are critic2's, on VASP's grid, and any moments are within the PAW spheres. The plane waves had a cutoff of 370 eV, with Gaussian smearing of 0.2 eV, and energies are taken to zero width. It was relaxed on 4×4×1 k-points, and its energy is on 10×10×2. Each final structure was run with and without spin, on the coarser mesh, and the lower state kept. PBEsol and RPBE repeated the main sites as single points on r²SCAN's structures, at 370 and 370 eV. The structures were scaled by 1.007 for PBEsol and 1.018 for RPBE, which brings the pure host to that functional's own volume. There is no spin–orbit coupling, and no vibration or temperature. Neighbours are listed out to 3.44 Å, or to 1.22 times the nearest one's distance if that is more. The clean fault's and the perfect crystal's values are from smaller cells, with their own meshes and cutoffs.", "known_errors": "No segregation energy has been checked directly. The changes that they imply in an intrinsic fault's energy missed their check against four measured alloys of Cu and Ag, with 5 to 10% of solute: all fell, as measured, but the median error was 75% (8 mJ/m²), and the three of Cu fell too far. Wider or longer cells, or denser k-meshes, moved the energies of ten substitutional solutes in nonmagnetic elemental metals by 0.005 eV (5%) on average, and at most by 0.02. Larger cells weren't tried in compounds. A search with three times the starts and no symmetry changed one of 13 cases drawn at random, none of them an interstitial, by over 0.01 eV. That was Ni in TiN, by 0.06, which can leave its site in several directions. A metal's expansion is an estimate, corrected by the finer mesh's stress and a guessed stiffness, and can differ by 0.05 Å from its relaxed structure's. Any checks and tests that are quoted were made in another program, our DFT code, on like cells. On six nonmagnetic solutes in metals, the two programs' segregation energies differed on average by 0.005 eV (6%) in r²SCAN, and 0.006 (9%) in PBEsol and RPBE.", "doubts": ["Some of these results are doubtful; see the notes after them."], "segregation_energy_on_the_site_nearest_the_fault's_middle_eV": {"r2SCAN": -0.066, "PBEsol": -0.054, "RPBE": -0.054}, "agreement": "The methods agree on the sign. They span 0.012, or 21% of their mean size.", "sites": [{"height_ang": 0.0, "segregation_energy_eV": {"r2SCAN": -0.066, "PBEsol": -0.054, "RPBE": -0.054}, "r2SCAN": {"without_the_guest": {"stacking": "hexagonal", "neighbours_ang": "6 Al at 2.821, 6 Al at 2.838"}, "neighbours_ang": "12 Al at 2.816", "move_off_the_site_ang": 0.0, "bader_charge_e": -0.4, "segregation_on_the_coarser_mesh_eV": -0.114}}, {"height_ang": -2.32, "segregation_energy_eV": {"r2SCAN": 0.105, "PBEsol": 0.15, "RPBE": 0.152}, "r2SCAN": {"without_the_guest": {"stacking": "cubic", "neighbours_ang": "9 Al at 2.820, 3 Al at 2.838"}, "neighbours_ang": "3 Al at 2.793, 6 Al at 2.818, 3 Al at 2.852", "move_off_the_site_ang": 0.09, "bader_charge_e": -0.4, "segregation_on_the_coarser_mesh_eV": 0.051}}, {"height_ang": -4.62, "segregation_energy_eV": {"r2SCAN": 0.072}, "r2SCAN": {"without_the_guest": {"stacking": "cubic", "neighbours_ang": "9 Al at 2.820, 3 Al at 2.824"}, "neighbours_ang": "3 Al at 2.799, 6 Al at 2.811, 3 Al at 2.818", "move_off_the_site_ang": 0.02, "bader_charge_e": -0.4, "segregation_on_the_coarser_mesh_eV": 0.006}}, {"height_ang": -6.93, "segregation_energy_eV": {"r2SCAN": 0.078}, "r2SCAN": {"without_the_guest": {"stacking": "cubic", "neighbours_ang": "12 Al at 2.822"}, "neighbours_ang": "12 Al at 2.812", "move_off_the_site_ang": 0.0, "bader_charge_e": -0.4, "segregation_on_the_coarser_mesh_eV": 0.054}}, {"height_ang": -9.24, "role": "the reference", "stands_at_eV": 0.0, "r2SCAN": {"without_the_guest": {"stacking": "cubic", "neighbours_ang": "12 Al at 2.821"}, "neighbours_ang": "12 Al at 2.811", "move_off_the_site_ang": 0.0, "bader_charge_e": -0.4}}], "change_in_the_fault's_energy_for_each_percent_of_those_sites_mJ_per_m2": {"about": "It's an estimate for dilute guests spread at random, with no segregation. One part sums the energies on the 5 atomic planes of Al nearest the fault, and is uncertain by about 9.1, from the reference alone. The other is from the clean fault's energies in our DFT code under biaxial strains of ±2%, as each per cent changes the lattice by +0.052%, taken as alike along all axes.", "r2SCAN": 6.7, "its_parts": {"from_the_sites": 6.7, "from_the_lattice": 0.0}}, "relaxation_volume_at_the_reference_from_the_cell's_pressure_r2SCAN_ang3": 2.5, "clean_fault_r2SCAN": {"energy_mJ_per_m2": 64.7, "expansion_along_the_normal_ang": 0.02, "volume_for_each_site_ang3": 15.91}, "perfect_crystal_r2SCAN": {"space_group": "Fm-3m (225)", "unstrained_cell_to_which_the_indices_refer": {"a_ang": 3.989, "b_ang": 3.989, "c_ang": 3.989, "alpha": 90.0, "beta": 90.0, "gamma": 90.0}, "bulk_modulus_at_fixed_shape_and_sites_GPa": 93}, "structures_r2SCAN": {"about": "The atoms are those nearest the guest, in Å from it, with z along the fault's normal.", "cell_ang": [[8.462, -4.885, 0.0], [0.0, 9.771, 0.0], [0.0, 0.0, 36.941]], "at_a_height_of_0.0_ang": ["Nb 0.000 0.000 0.000", "Al -1.403 0.810 -2.301", "Al -1.403 0.810 2.301", "Al 0.000 -1.620 -2.301", "Al 0.000 -1.620 2.301", "Al 1.403 0.810 -2.301", "Al 1.403 0.810 2.301", "Al 1.394 2.448 0.000", "Al 2.817 -0.017 0.000", "Al -1.423 -2.431 0.000", "Al 1.423 -2.431 0.000", "Al -2.817 -0.017 0.000", "Al -1.394 2.448 0.000", "Al -2.864 -1.653 -2.342", "Al -2.864 -1.653 2.342", "Al 2.864 -1.653 -2.342", "Al 2.864 -1.653 2.342", "Al 0.000 3.307 -2.342", "Al 0.000 3.307 2.342", "Al 4.209 0.794 -2.328", "Al 4.209 0.794 2.328", "Al -2.792 3.248 -2.328", "Al -2.792 3.248 2.328", "Al -1.417 -4.042 -2.328", "Al -1.417 -4.042 2.328", "Al 1.417 -4.042 -2.328", "Al 1.417 -4.042 2.328", "Al 2.792 3.248 -2.328", "Al 2.792 3.248 2.328", "Al -4.209 0.794 -2.328"], "at_the_reference": ["Nb 0.000 0.000 0.000", "Al 1.404 0.810 -2.295", "Al -1.404 -0.810 2.295", "Al 1.404 -0.810 2.295", "Al 0.000 -1.621 -2.295", "Al 0.000 1.621 2.295", "Al -1.404 0.810 -2.295", "Al 1.406 2.435 0.000", "Al 2.812 0.000 0.000", "Al -1.406 -2.435 0.000", "Al 1.406 -2.435 0.000", "Al -2.812 0.000 0.000", "Al -1.406 2.435 0.000", "Al 2.858 1.650 2.322", "Al -2.858 -1.650 -2.322", "Al 0.000 -3.301 2.322", "Al 2.858 -1.650 -2.322", "Al -2.858 1.650 2.322", "Al 0.000 3.301 -2.322", "Al -4.208 -0.795 2.314", "Al 2.793 3.247 -2.314", "Al -2.793 -3.247 2.314", "Al 4.208 0.795 -2.314", "Al -1.416 -4.042 -2.314", "Al 2.793 -3.247 2.314", "Al 1.416 -4.042 -2.314", "Al 4.208 -0.795 2.314", "Al -4.208 0.795 -2.314", "Al -1.416 4.042 2.314", "Al -2.793 3.247 -2.314"]}, "notes_on_the_results": {"doubts": ["The two farthest sites differ by 0.078 eV, or 74% of the largest energy near the fault, so the reference is that uncertain."]}, "run_times": ["r²SCAN relaxation of the perfect crystal, in VASP (1 atoms): 258 s on 16 vCPUs (AMD EPYC).", "r²SCAN relaxation of a fault, with single points of it and of the perfect crystal, in VASP (16 atoms): 1,008 s on 32 vCPUs (AMD EPYC).", "a search of a guest's sites and forms on the learned potential PET-MAD (192 atoms): 78 s on 16 vCPUs (AMD EPYC).", "r²SCAN runs of the wide cell without a guest, in VASP, 2 runs (192 atoms): 2,957 to 6,340 s each on 32 vCPUs (AMD EPYC).", "r²SCAN relaxation and single point of a guest at one site, in VASP, 5 runs (192 atoms): 6,494 to 11,418 s each on 32 vCPUs (AMD EPYC, Intel Xeon).", "PBEsol search for the perfect crystal's volume, in VASP (1 atoms): 50 s on 16 vCPUs (AMD EPYC).", "PBEsol single points on r²SCAN's structures, in VASP, 3 runs (192 atoms): 2,992 to 4,567 s each on 32 vCPUs (AMD EPYC).", "RPBE search for the perfect crystal's volume, in VASP (1 atoms): 55 s on 16 vCPUs (AMD EPYC).", "RPBE single points on r²SCAN's structures, in VASP, 3 runs (192 atoms): 3,449 to 4,694 s each on 32 vCPUs (AMD EPYC)."]}